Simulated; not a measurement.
{"material": "amorphous Al₈₂Zr₁₈ oxide", "nominal_atomic_percent": {"Al": 31.66, "O": 61.39, "Zr": 6.95}, "how_its_cells_were_made": "The learned potential PET-MAD-S 1.6 cooled 6 melts of about 101 atoms (starting temperature 3000 to 3400 K) at 66 to 75 K/ps, with its pressure corrected to DFT's, to 45% of their starting temperature, and then to 300 K in a few ps. VASP, in r²SCAN+rVV10 without spin, then relaxed each glass's atoms and volume at 0 K. Springs kept the hot anions from pairing. So fast a quench leaves more disorder than a real glass has, and the composition may really crystallise or unmix.", "cell": "Number 2 of 6. One cell's values scatter about the glass's.", "atoms_in_the_cell": {"Al": 32, "O": 62, "Zr": 7}, "structure": {"method": "A learned potential's quench, last relaxed in r²SCAN+rVV10 by our DFT code.", "cubic_cell_side_angstrom": 10.422, "positions_angstrom": {"Al": [[8.2, 5.33, 8.13], [4.97, 2.44, 7.63], [9.12, 5.98, 1.67], [3.14, 2.05, 4.0], [7.43, 3.19, 9.72], [0.85, 6.05, 8.56], [10.26, 5.35, 5.81], [6.71, 6.99, 3.68], [10.33, 9.92, 1.35], [3.95, 5.22, 3.73], [7.78, 7.38, 6.17], [1.26, 8.61, 7.66], [0.45, 1.45, 4.5], [1.01, 4.33, 3.19], [9.76, 2.57, 7.5], [0.22, 0.73, 9.3], [5.51, 10.02, 2.92], [7.34, 4.22, 2.2], [2.22, 4.95, 0.97], [2.32, 7.12, 5.66], [1.88, 3.69, 8.34], [2.74, 9.48, 4.6], [0.74, 7.45, 3.41], [3.29, 0.0, 8.85], [2.22, 8.1, 10.41], [9.05, 3.15, 4.27], [9.12, 10.06, 6.67], [5.08, 5.7, 6.38], [7.58, 0.25, 0.51], [3.1, 10.36, 1.38], [4.4, 7.31, 1.6], [9.96, 2.61, 1.3]], "O": [[3.6, 3.52, 8.16], [4.5, 3.52, 3.68], [7.08, 9.34, 9.76], [6.05, 0.66, 1.41], [2.39, 7.93, 3.85], [0.42, 1.18, 0.7], [9.4, 0.86, 7.89], [1.94, 0.54, 4.18], [6.42, 1.65, 6.68], [0.7, 4.56, 7.2], [9.9, 8.63, 7.35], [9.77, 0.07, 5.08], [4.48, 9.63, 4.42], [5.3, 6.74, 0.17], [3.75, 4.03, 0.62], [0.88, 7.73, 9.39], [9.98, 4.59, 4.23], [7.43, 3.43, 3.77], [6.56, 0.64, 4.15], [9.57, 6.03, 8.95], [4.34, 0.74, 7.73], [1.57, 10.2, 8.51], [8.41, 7.59, 4.46], [1.68, 9.38, 1.08], [8.78, 7.37, 0.73], [8.31, 1.88, 0.12], [5.14, 8.69, 7.19], [8.5, 3.52, 8.24], [7.58, 9.33, 6.13], [9.81, 2.08, 3.1], [2.3, 8.92, 6.19], [0.71, 6.66, 5.05], [2.82, 6.75, 0.9], [8.66, 5.73, 6.43], [8.6, 10.28, 1.89], [0.77, 2.37, 8.59], [4.21, 1.63, 5.35], [2.52, 5.14, 2.83], [5.57, 4.0, 6.46], [9.73, 9.77, 10.06], [4.84, 6.19, 8.06], [5.71, 2.66, 9.3], [6.63, 8.65, 3.03], [10.31, 8.91, 2.91], [3.67, 1.27, 2.44], [3.49, 0.91, 10.36], [4.28, 9.09, 1.81], [9.76, 2.5, 5.73], [1.76, 4.96, 9.6], [3.62, 5.87, 5.38], [1.84, 6.89, 7.37], [0.3, 6.15, 2.33], [0.97, 3.71, 1.51], [3.61, 8.77, 9.47], [1.64, 2.96, 4.23], [5.03, 6.41, 2.99], [6.97, 4.93, 9.36], [8.89, 4.17, 1.33], [6.28, 6.63, 5.43], [7.44, 7.22, 8.02], [6.29, 3.6, 1.02], [7.59, 5.88, 2.61]], "Zr": [[5.52, 10.27, 6.1], [8.97, 8.03, 9.37], [4.78, 2.24, 0.91], [4.97, 4.89, 9.58], [5.94, 2.6, 4.94], [8.43, 9.5, 3.77], [5.64, 8.05, 8.95]]}}, "density": {"method": "The volume that VASP's r²SCAN+rVV10 gave after the learned potential's quench.", "known_error": "It was 4% from the measured density (root mean square) in 45 oxide glasses and dense films.", "g_per_cm3": 3.66}, "thermal_conductivity": {"method": "Calculated by the harmonic theory of Allen and Feldman, in r²SCAN+rVV10 without spin, by our plane-wave PAW DFT code. That relaxed the cell's atoms again at its volume, to 0.003 eV/Å, and found its force constants by perturbation theory, at 500 eV and Γ. They were interpolated to 4×4×4 wavevectors, with the long-ranged forces of the Born charges. A mode's diffusivity sums its couplings to the others by the heat flux, and we gave that sum's delta function a Gaussian's standard deviation of 1.4 meV, which is four spacings of the lower half of the modes. The modes have Bose–Einstein statistics, and the structure is frozen at every temperature. Anharmonicity, the long free paths of sound waves, any electrons' heat and a film's interfaces are left out.", "known_error": "It usually reads low, and it failed its check on films. For about 55 bulk oxide glasses at room temperature, it gave a median 0.8 of the measured value, and 0.65 to 1.1 for eight in ten. About a quarter of those were measured as diffusivities, which we multiplied by our own heat capacities. For 19 oxide and nitride films the median was 0.8 too, but that range was 0.5 to 1.6, and it predicted the changes between one laboratory's films no better than assuming none. In–Zn and In–Ga–Zn oxides read 0.45 to 0.75, and no oxide of Hf or Zr could be checked. Other temperatures are nearly unchecked, and the cold values can be much lower still, as Si₃N₄'s was at 100 K.", "cautions": ["Some of these results are doubtful; see the notes after them."], "at_300_k_w_per_m_k": 1.28, "along_x_y_and_z_at_300_k_w_per_m_k": [1.17, 1.39, 1.3], "by_temperature_w_per_m_k": {"100 K": 0.501, "150 K": 0.785, "200 K": 1.0, "250 K": 1.16, "300 K": 1.28, "400 K": 1.44, "500 K": 1.52, "600 K": 1.58}, "notes_on_the_results": {"cautions": ["In this cell, halving or doubling the Gaussian changes the value at 100 K by 10%."]}}, "dielectric_response": {"method": "Perturbation theory in r²SCAN+rVV10 by our DFT code, on a shifted 2×2×2 mesh, with the ions' part from the harmonic modes at Γ. One soft mode can dominate that part in a cell.", "known_error": "These weren't themselves checked against measurements. In 356 oxide cells both constants were a median 2% above those of a method in VASP, whose static constant erred by about 25% against measured oxides. That one was 1.6 to 1.8 times too high for five of nine films with much La or Zr, and only 0.4 to 0.6 of the four highest measured constants, those of Nb₂O₅, SrTa₂O₆, LaLuO₃ and a bismuth borate.", "electronic_dielectric_constant": 3.16, "static_dielectric_constant": 10.0, "mean_born_charges_e": {"Al": 2.84, "O": -1.98, "Zr": 4.55}}, "run_times": ["r²SCAN+rVV10 relaxation, perturbation theory with a field and Allen–Feldman sums in our DFT code (101 atoms): 297 s on 16 vCPUs (AMD EPYC)."]}